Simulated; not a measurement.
{"formula": "Ca4P2Te", "space_group": "I-42d", "property": "lattice thermal conductivity", "of": {"temperature_K": 600}, "method": {"name": "the phonons' Boltzmann equation with three-phonon, four-phonon and isotope scattering, and wave-like tunnelling between branches, on forces from r²SCAN+rVV10", "program": "The DFT code, phono3py 4.13 and FourPhonon 1.3, with our own scripts for the force constants", "known_error": "In our test of r²SCAN near 300 K on 7 crystals with such strongly damped phonons, it was typically a factor of 1.4 from the measured value, and mostly too low."}, "notes": ["The crystal is taken as perfectly ordered, and any mixing of its elements on one kind of site, as in a solid solution, would usually lower the conductivity, and greatly if their masses differ widely.", "The conductivity is a mean over directions, for the perfect lattice as it is at 0 K, whether or not that survives to this temperature.", "The force constants were fitted to the forces in 100 randomly displaced supercells, with Born charges found by perturbation theory with r²SCAN.", "The strongest bonds set the cubic forces' share, which says little of a loosely held atom.", "The carriers' medians are weighted by the heat that each mode carries, and that of the free path needn't be the product of the other two. These medians follow whichever modes still carry the heat, so more scattering can raise them.", "Branches are counted from the lowest at each wavevector.", "The phonons' mesh has 686 wavevectors, and a listed mode's share of the heat is that of all its equivalent wavevectors together. The modes nearest Γ also stand for the longer waves that the mesh misses, so their shares, and those of the lowest frequencies, depend on the mesh.", "Tunnelling between branches is in the conductivity, and is left out of the shares of the heat and of the medians.", "Wavevectors q are in the reciprocal axes of the conventional cell.", "The values leave out spin–orbit coupling.", "The remaining notes are on the crystal's structure and ground state.", "The gap in r²SCAN+rVV10 is typically 20 to 30% too narrow, by our tests."], "caution": "Some of these results are doubtful; see the notes after them.", "structure": {"cell": {"a": 8.96, "c": 8.887}, "sites": [["Ca", "16e", 0.0725, 0.1725, 0.3199], ["P", "8d", 0.3721, 0.25, 0.125], ["Te", "4a", 0, 0, 0]], "relaxed_in": "r²SCAN+rVV10", "starting_structure": "a guess, made by putting other elements into another crystal's structure, and relaxing or resizing it with learned potentials"}, "values": {"conductivity_W_per_m_K": 1.1, "conductivity_by_axis_W_per_m_K": {"a": 1.0, "b": 1.0, "c": 1.3}, "isotopically_pure_conductivity_W_per_m_K": 1.1, "conductivity_in_100_nm_grains_W_per_m_K": 1.0, "conductivity_by_axis_within_one_100_nm_grain_W_per_m_K": {"a": 0.91, "b": 0.91, "c": 1.2}, "frequency_below_which_heat_is_carried_in_100_nm_grains_cm-1": {"50%": 58, "90%": 198}, "percent_of_heat_by_the_lowest_three_branches_in_100_nm_grains": 68, "lattice_thermal_diffusivity_mm2_per_s": 0.69, "isochoric_heat_capacity_MJ_per_m3_K": 1.6, "heat_carriers": {"median_free_path_nm": 8.2, "median_speed_km_per_s": 2.6, "median_lifetime_ps": 2.4, "percent_of_heat_capacity_that_carries_half_the_heat": 0.94}, "frequency_below_which_heat_is_carried_cm-1": {"50%": 51, "90%": 188}, "percent_of_heat_by_frequency_cm-1": {"0 to 25": 12, "25 to 50": 37, "50 to 75": 23, "75 to 100": 6, "100 to 125": 4, "125 to 150": 4, "150 to 175": 3, "175 to 200": 3, "200 to 225": 2, "225 to 250": 1, "over 250": 5}, "percent_of_heat_by_branch": {"1": 25, "2": 24, "3": 23, "4": 1, "5": 2, "6": 1, "7 to 42": 23}, "modes_that_carry_the_most_heat": [{"branch": 3, "at": "q = (1/7, 0, 1/7)", "equivalent_wavevectors": 8, "frequency_cm-1": 38, "speed_km_per_s": 4.8, "lifetime_ps": 5.6, "percent_of_heat": 3.7}, {"branch": 3, "at": "q = (1/7, 0, 0)", "equivalent_wavevectors": 4, "frequency_cm-1": 29, "speed_km_per_s": 5.3, "lifetime_ps": 7.4, "percent_of_heat": 3.4}, {"branch": 1, "at": "q = (1/7, 0, 0)", "equivalent_wavevectors": 4, "frequency_cm-1": 14, "speed_km_per_s": 2.6, "lifetime_ps": 25, "percent_of_heat": 2.7}, {"branch": 1, "at": "q = (1/7, 0, 1/7)", "equivalent_wavevectors": 8, "frequency_cm-1": 20, "speed_km_per_s": 2.6, "lifetime_ps": 13, "percent_of_heat": 2.6}, {"branch": 3, "at": "q = (1/7, 1/7, 1/7)", "equivalent_wavevectors": 8, "frequency_cm-1": 45, "speed_km_per_s": 4.6, "lifetime_ps": 4.7, "percent_of_heat": 2.4}, {"branch": 2, "at": "q = (1/7, 0, 0)", "equivalent_wavevectors": 4, "frequency_cm-1": 15, "speed_km_per_s": 2.7, "lifetime_ps": 20, "percent_of_heat": 2.4}, {"branch": 2, "at": "q = (1/7, 0, 1/7)", "equivalent_wavevectors": 8, "frequency_cm-1": 27, "speed_km_per_s": 3.4, "lifetime_ps": 7.0, "percent_of_heat": 2.3}, {"branch": 3, "at": "q = (1/7, 1/7, 0)", "equivalent_wavevectors": 4, "frequency_cm-1": 38, "speed_km_per_s": 4.8, "lifetime_ps": 7.0, "percent_of_heat": 2.2}], "heat_capacity_weighted_anharmonic_linewidth_percent_of_frequency": 4.6, "cubic_forces_at_classical_thermal_displacements_percent_of_harmonic": 24, "four_phonon_percent_of_heat_carrying_phonons_scattering": 12, "tunnelling_percent_of_conductivity": 31}, "ground_state": {"method": "r²SCAN+rVV10", "program": "dft", "energy_above_hull_meV_per_atom": 0, "magnetic_order": "none"}, "notes_on_the_results": {"notes": ["The conductivity would be 10% higher without four-phonon scattering, and unchanged in the relaxation-time approximation.", "Our own correction for the longest sound waves, which phono3py's mesh samples poorly, gives 8% of the conductivity.", "The grains' walls are taken to scatter every phonon. The conductivity in grains includes 0.35 W/(m K) of tunnelling, which was calculated again with the walls' scattering added to the modes' widths. The values by axis within one grain include tunnelling.", "Tunnelling isn't calculated again for the mean values without four-phonon scattering and with one isotope of each element, but is held at 0.35 W/(m K).", "By the fitted force constants, the lowest optical mode at Γ is 81 cm⁻¹, moving the atoms mostly perpendicular to c, with 68% of its kinetic energy on Te and 28% on Ca; and the lowest mode of the waves that double the cell, at q = (1/2, 0, 1/2), is 60 cm⁻¹, moving the atoms mostly perpendicular to c, with 55% of its kinetic energy on Te and 38% on Ca. A mode can be low because its atoms are heavy, so these shares needn't show which atom is held most loosely.", "At 600 K its phonons are strongly damped. Heat then also shifts their frequencies, which is left out, and can change the value by a third or more.", "A separate calculation of its harmonic spectrum, by frozen waves, found no imaginary mode at its own wavevectors."]}, "run_times": {"this_property": ["Drawing of randomly displaced supercells: 2 s on 4 vCPUs (AMD EPYC).", "r²SCAN+rVV10 single point, 104 runs: from 6 s (42 atoms, 2×2×2 k-mesh) to 43 s (70 atoms, 6 k-points) on 16 vCPUs (AMD EPYC), summing to 33 min.", "r²SCAN DFPT permittivity and Born charges with their ground state (14 atoms, 45 k-points, further k-points of its own for the field's response): 17 s on 16 vCPUs (AMD EPYC).", "phono3py and FourPhonon, phonon Boltzmann transport with three-phonon scattering and randomly sampled four-phonon processes, after a fit of force constants to given forces (14 atoms, 686 three-phonon q-points): 6.3 min on 16 vCPUs (AMD EPYC).", "Together these used 11 vCPU-hours."]}}